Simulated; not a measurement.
{"formula": "Sn", "space_group": "Fd-3m", "property": "dilute substitutional solute", "of": {"solute": "Al"}, "method": {"name": "r²SCAN supercell, relaxed in a fixed cell and corrected for its strain", "program": "dft", "known_error": "In pure non-magnetic metals, plain r²SCAN missed 22 measured heats of solution by 0.13 eV on average and up to 0.5, 32 changes of volume by 0.6 Å³ and up to 3.8, with transition metals' the worst, and 18 bindings with a vacancy by 0.07 eV and up to 0.2, and all three heats at saturation were 0.3 to 0.7 eV too high."}, "notes": ["One atom of Al took the place of one of Sn in a supercell of 54 atoms that repeats every 13.9 Å, and the atoms were relaxed in the fixed cell.", "No site between the atoms was calculated. Each relaxation kept its starting symmetry, so a lower form with less would have been missed. Zero-point motion and the entropy of vibrations are left out.", "The values leave out spin–orbit coupling."], "caution": "Some of these results are doubtful; see the notes after them.", "structure": {"origin_choice": 2, "cell": {"a": 6.566}, "sites": [["Sn", "8a", 0.125, 0.125, 0.125]], "relaxed_in": "r²SCAN", "starting_structure": "a measured one from the Crystallography Open Database"}, "values": {"replaces": "Sn", "heat_of_solution_from_its_element_eV": 0.22, "heat_of_solution_at_saturation_eV": 0.22, "change_of_volume_Å3_per_solute_atom": -13.2, "strongest_binding_with_a_neighbouring_vacancy_eV": null}, "ground_state": {"method": "r²SCAN", "program": "dft", "energy_above_hull_meV_per_atom": 0, "magnetic_order": "none"}, "notes_on_the_results": {"notes": ["With a vacancy of Sn at 2.84 Å, a check fails. The electrons or holes that it frees crowd the bands of so small a supercell, which can make its energy far too high. So any figure below for the binding energy is only as calculated, and doesn't count as a value.", "Its heat of solution is 0.22 eV, counted from fcc Al (space group Fm-3m). None of the compounds of Al that were calculated would form first, so the heat at saturation is the same. The higher that is, the less dissolves.", "Relaxing moves the nearest atoms: 4 Sn by 0.14 Å inwards on average. By the cell's stress and the host's bulk modulus, each atom of Al would shrink the crystal by 13.2 Å³, or 37% of a mean atom's volume. No moment was put on the solute.", "Its binding energy with a vacancy of Sn at 2.84 Å is −0.13 eV, so they repel. There the Al moves 0.46 Å away from the empty site. That is counted from the solute and the vacancy in cells of their own, with every cell corrected for its strain.", "Only the neutral solute was calculated. The host's bands only touch or overlap slightly, so the real crystal may have a gap, and a charged solute may then cost less.", "The remaining notes are on the crystal's structure and ground state.", "The ground state's bands, in r²SCAN, touch or overlap only slightly, and that functional can close a real gap."]}, "run_times": {"this_property": ["Choice of a supercell: 7 s on 16 vCPUs (Intel Xeon).", "r²SCAN single point, 3 runs (2 atoms, 15×15×15 k-mesh): 4 to 6 s each on 4 vCPUs (AMD EPYC), summing to 15 s.", "r²SCAN single point, 3 runs (5×5×5 k-mesh): from 63 s (53 atoms) to 92 s (54 atoms) on 16 vCPUs (AMD EPYC), summing to 4.0 min.", "r²SCAN relaxation in a fixed cell, 6 runs (2×2×2 k-mesh): from 20 s (54 atoms, 4 steps) to 38 s (53 atoms, 6 steps) on 16 vCPUs (AMD EPYC), summing to 2.8 min.", "Together these used 1.9 vCPU-hours.", "Its runs, timed or not, include those on the perfect crystal, but not any shared ones behind its elements' energies and its competing phases."]}}